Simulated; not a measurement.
{"fragment": "AlCpCl2", "formula": "AlC5H5Cl2", "abbreviations": {"Cp": "cyclopentadienyl, C5H5"}, "face": "η₂-CuAl(001)", "about": "Part of a network of reactions for the thermal atomic layer deposition of CuAl on itself. The slab was cut from the crystal at rev-vdW-DF2's lattice (a = 12.064, b = 4.085, c = 6.914 Å), and is 11.3 Å thick, with its lowest 70% of atoms held and Al and Cu outermost. That cell is monoclinic, with β = 124.9°. In rev-vdW-DF2 it had the lowest surface energy of 43 endings of 6 low-index faces that aren't polar, each in its smallest cell, at chemical potentials midway between those of the film's equilibria with its two neighbouring solids. In rev-vdW-DF2's tests of this slab with Cl, CO and an adatom, a finer k-mesh than the energies' moved an energy of adsorption by up to 0.02 eV (1.6%), a wider cell (where the site was the same) by 0.01 eV (1.1%), and more held layers by 0.05 eV (3.6%), where the percentages are of those energies' mean size. The film is taken to be this form of the crystal, though it may grow in another, or be amorphous.", "method": "Plane-wave PAW DFT. rev-vdW-DF2 made the structures and vibrations, from starts that learned potentials proposed, and r²SCAN+rVV10, optB88-vdW and RPBE are single points on those structures. optB88-vdW is close kin to rev-vdW-DF2, so their agreement shows little, and RPBE has no dispersion, so it binds large fragments too weakly. A star marks what is adsorbed. Each fragment is alone in its cell on a clean face, where a film that grows is crowded and rough. Energies are electronic, with no zero-point energy unless they say so. The slab is Al60Cu55, with its lowest 80 atoms held, in a cell of 1.23 nm² by 30 Å, with a dipole correction. Its k-mesh is 2×2 shifted for structures and 3×3 shifted for energies, which are extrapolated from a Gaussian smearing of 0.2 eV. Each energy had a search for lower electronic states. rev-vdW-DF2's also tested for a magnet, and the other methods have spin only where it found one. Free molecules and solids were relaxed in rev-vdW-DF2 too, in cells and meshes of their own, and each method has one cutoff for them and the slab. Atoms count as bonded within 1.22 times the sum of their covalent radii plus 0.1 Å, and hollows of different stacking aren't told apart. Wavenumbers are with the slab held still, so by the reduced mass the stretch of a bond to one of its atoms is too low, by up to about half where that atom is much the lighter.", "search": "The learned potential PET-MAD relaxed 112 starts, which were made by docking it at random sites. It then tried 96 changes to the lowest. Another learned potential relaxed 144 more starts. DFT relaxed 5 of the proposed structures.", "known_errors": ["Against 9 binding energies of H, O and small molecules on Ru, Rh and Ir, derived from measurements, the mean absolute error was 0.33 eV (29% of the mean size) in rev-vdW-DF2, 0.49 (43%) in r²SCAN+rVV10, 0.33 (29%) in optB88-vdW and 0.29 (25%) in RPBE. In rev-vdW-DF2, all of them were too strong. RPBE's error is mostly that of NH₃ and two alkanes, which it binds too weakly or not at all. In rev-vdW-DF2, 7 differences between them of over 0.2 eV (0.61 on average) were 25% off, and 100% had the right sign. So rev-vdW-DF2 missed our pass mark (0.2 eV and 25%, with differences under 50% off and 85% right in sign). Trends between faces are barely tested. No measured case had a halogen, a precursor or a large ligand, or was on Mo or a compound.", "In all 26 whole reactions that were checked against tabulated enthalpies (of metal halides, carbonyls and RuO₄), all four methods put the way from the gaseous precursor to the film too far uphill, by a mean 1.6 to 1.9 eV a molecule (47% to 57% of the mean size). Their spread doesn't show this error, and how it's shared among the steps is unknown.", "A random 75 early fragments were searched again, about three times as hard and from another seed. In rev-vdW-DF2 that found a state over 0.1 eV lower (3% of a mean formation energy) in 6 of them, by at most 0.8 eV. The larger ones among them had had about 50 to 65 starts on PET-MAD, where later ones have 112."], "first_starts_that_became_something_else_on_PET-MAD": {"AlCpCl* + Cl*": 4, "Al(Cp)* + 2 Cl*": 2}, "adsorption_energy_eV": {"reaction": "AlCpCl2(g) → AlCpCl2*", "rev-vdW-DF2": -2.27, "r²SCAN+rVV10": -2.28, "optB88-vdW": -2.4, "RPBE": -0.97, "range": "1.43 eV, 72% of their mean size (0.13 eV without RPBE)", "signs": "agree"}, "formation_energy_eV": {"reaction": "Al(solid) + 5 CH4(g) + 2 HCl(g) → AlCpCl2* + 8.5 H2(g)", "rev-vdW-DF2": 1.39, "r²SCAN+rVV10": 1.94, "optB88-vdW": 1.02, "RPBE": 3.46, "range": "2.44 eV, 125% of their mean size (0.92 eV without RPBE)", "signs": "agree"}, "desorption": {"about": "Whole, by detailed balance with an ideal gas, assuming that every collision sticks with no barrier, on 15 sites a nm². It may react sooner. The adsorbate's atoms vibrate harmonically on a rigid slab, with imaginary modes and those under 50 cm⁻¹ raised to that, which understates the entropy of what is loosely bound.", "°C": [200, 300, 400], "rev-vdW-DF2_zero_point_change_on_adsorbing_eV": -0.03, "free_energy_of_adsorption_at_10_Pa_eV": {"rev-vdW-DF2": [-0.93, -0.66, -0.39], "r²SCAN+rVV10": [-0.94, -0.67, -0.41], "optB88-vdW": [-1.06, -0.79, -0.53], "RPBE": [0.36, 0.63, 0.9]}, "log10_rate_constant_per_s": {"rev-vdW-DF2": [-6.1, -2.1, 0.8], "r²SCAN+rVV10": [-6.2, -2.2, 0.7], "optB88-vdW": [-7.5, -3.2, -0.2], "RPBE": [7.7, 9.3, 10.5], "range": [15.2, 12.5, 10.7], "range_without_RPBE": [1.4, 1.1, 1.0]}}, "in_rev-vdW-DF2": {"bonded": "Al to 2 Al and 1 Cu; Cl to 1 Al (×2)", "bonds_to_the_slab_Å": {"Al1–Cu(s)": [2.31], "Al1–Al(s)": [2.96, 3.07], "Cl12–Al(s)": [2.5], "Cl13–Al(s)": [2.44]}, "own_bonds_Å": {"Al1–C4": 2.08, "C2–C4": 1.45, "C4–C6": 1.46, "C6–C8": 1.38, "C2–C10": 1.4, "C8–C10": 1.44, "Al1–Cl12": 2.29, "Al1–Cl13": 2.32}, "bader_charge_e": -0.44, "bader_charges_e": {"Al1": 2.04, "C2": -0.09, "C4": -0.51, "C6": -0.08, "C8": -0.05, "C10": -0.21, "Cl12": -0.87, "Cl13": -0.88}, "work_function_eV": {"clean": 4.09, "with_it": 3.97}, "d_band_centre_of_the_bonded_atoms_when_clean_eV": -3.45, "largest_move_of_a_slab_atom_Å": 0.29, "wavenumbers_cm-1": "40 57 65 78 91 110 134 137 146 161 199 214 323 346 405 585 629 723 747 757 817 821 858 880 971 985 1035 1055 1101 1229 1305 1369 1396 1468 3045 3081 3094 3125 3134", "poses_and_their_eV_above_it_on_the_structures_mesh": [["Al to 2 Al and 1 Cu; Cl to 1 Al (×2)", 0.0], ["Al to 2 Al and 1 Cu; C to 1 Al; Cl to 1 Al (×2)", 0.18], ["Al to 2 Al and 1 Cu; C to 1 Al (×2); Cl to 1 Al", 0.36]], "structure_Å": "Al1 0.00 0.00 2.09; C2 -0.58 2.39 3.16; H3 -1.67 2.43 3.25; C4 0.26 1.33 3.66; H5 -0.04 0.70 4.51; C6 1.63 1.76 3.43; H7 2.52 1.21 3.72; C8 1.60 2.96 2.75; H9 2.48 3.52 2.42; C10 0.24 3.36 2.56; H11 -0.09 4.33 2.19; Cl12 0.94 -2.05 2.53; Cl13 -2.24 -0.55 2.35; Al(s) 1.38 -1.87 0.08; Al(s) -2.12 0.18 0.03; Cu(s) 0.37 0.42 -0.15"}, "run_times": ["a search for a fragment's poses with the learned potential PET-MAD (128 atoms): 1,035 s on 16 vCPUs (AMD EPYC).", "relaxations with a learned potential, and not DFT (128 atoms): 40 s on one shared H100.", "rev-vdW-DF2 relaxation of a slab, 6 runs (115 to 128 atoms): 109 to 771 s each on 16 vCPUs (AMD EPYC, Intel Xeon).", "rev-vdW-DF2 single point on a slab, with a search for lower electronic states, 3 runs (115 to 128 atoms): 36 to 1,284 s each on 16 vCPUs (AMD EPYC, Intel Xeon).", "r²SCAN+rVV10 single point on a slab, with a search for lower electronic states, 2 runs (115 to 128 atoms): 228 to 265 s each on 16 vCPUs (AMD EPYC).", "optB88-vdW single point on a slab, with a search for lower electronic states, 2 runs (115 to 128 atoms): 87 to 135 s each on 16 vCPUs (AMD EPYC, Intel Xeon).", "RPBE single point on a slab, with a search for lower electronic states, 2 runs (115 to 128 atoms): 73 to 85 s each on 16 vCPUs (AMD EPYC, Intel Xeon).", "rev-vdW-DF2 force constants of an adsorbate by finite differences in the DFT code, 3 runs (128 atoms): 579 to 895 s each on 16 vCPUs (AMD EPYC, Intel Xeon)."]}